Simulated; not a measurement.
{"series": "Mn adatoms on faces of Pd", "what_changes": "the face", "about": "These values are gathered from the members' own records, and the series may have further members that aren't given here. A pair of members is compared in the methods that have both. The methods disagree on it if two put it in opposite orders, each by more than any stated margin, and it's otherwise too close to tell if one is within that margin. Signs are counted likewise. A percentage is null where the mean size is within the margin. Agreement between methods doesn't show that they're right.", "quantities": [{"quantity": "barrier for hopping, in the easiest direction, in eV", "methods_and_checks": ["Plane-wave PAW in the DFT code. Sites and paths were searched on a learned potential that was corrected to each member's first method, and were converged in every semilocal one, while any hybrid's values are single points. A barrier for hopping is the highest saddle on the lowest route that was found from the adatom's lowest site to a copy of it, less that site's energy. On flat faces, mostly of metals, r²SCAN+rVV10's barriers have a median error of 26% against 87 measurements, which misses our mark of 20%."], "members": [{"member": "Pd(100)", "note": "Its own record lists a doubt.", "PBEsol": 0.845, "r²SCAN+rVV10": 0.758, "RPBE": 0.729}, {"member": "Pd(111)", "note": "Its own record lists a doubt.", "PBEsol": 0.102, "r²SCAN+rVV10": 0.117, "RPBE": 0.106}], "agreement": {"margin": 0.02, "all methods": {"on_each_member's_sign": {"agree": 2, "disagree": 0}, "on_each_pair's_order": {"agree": 1, "disagree": 0}}, "r²SCAN+rVV10 against PBEsol": {"on_each_member's_sign": {"agree": 2, "disagree": 0}, "on_each_pair's_order": {"agree": 1, "disagree": 0}, "mean_difference": -0.036, "mean_absolute_difference_as_percent_of_the_mean_size": 10.8, "mean_absolute_difference_in_changes_between_members_as_percent_of_their_mean_size": 13.7}, "RPBE against PBEsol": {"on_each_member's_sign": {"agree": 2, "disagree": 0}, "on_each_pair's_order": {"agree": 1, "disagree": 0}, "mean_difference": -0.056, "mean_absolute_difference_as_percent_of_the_mean_size": 12.7, "mean_absolute_difference_in_changes_between_members_as_percent_of_their_mean_size": 16.2}}}, {"quantity": "adsorption energy, in eV", "methods_and_checks": ["Plane-wave PAW in the DFT code. Sites and paths were searched on a learned potential that was corrected to each member's first method, and were converged in every semilocal one, while any hybrid's values are single points. An adsorption energy is from the clean slab and the free atom, and is negative where the atom binds. Against 26 measured adsorption energies of metal atoms, nearly all on metals, r²SCAN+rVV10's median error is 26% (0.53 eV; always guessing the measured median gives 15%), and it binds too strongly in 21. That misses our mark of 10%."], "members": [{"member": "Pd(100)", "note": "Its own record lists a doubt.", "PBEsol": -4.552, "r²SCAN+rVV10": -4.236, "RPBE": -3.534}, {"member": "Pd(111)", "note": "Its own record lists a doubt.", "PBEsol": -4.05, "r²SCAN+rVV10": -3.829, "RPBE": -3.131}], "agreement": {"margin": 0.02, "all methods": {"on_each_member's_sign": {"agree": 2, "disagree": 0}, "on_each_pair's_order": {"agree": 1, "disagree": 0}}, "r²SCAN+rVV10 against PBEsol": {"on_each_member's_sign": {"agree": 2, "disagree": 0}, "on_each_pair's_order": {"agree": 1, "disagree": 0}, "mean_difference": 0.268, "mean_absolute_difference_as_percent_of_the_mean_size": 6.2, "mean_absolute_difference_in_changes_between_members_as_percent_of_their_mean_size": 18.9}, "RPBE against PBEsol": {"on_each_member's_sign": {"agree": 2, "disagree": 0}, "on_each_pair's_order": {"agree": 1, "disagree": 0}, "mean_difference": 0.968, "mean_absolute_difference_as_percent_of_the_mean_size": 22.5, "mean_absolute_difference_in_changes_between_members_as_percent_of_their_mean_size": 19.7}}}]}